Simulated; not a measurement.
{"material": "amorphous SiO₂/largely crystalline HfO₂ with an oxide layer of 50% Ba and 50% Bi", "family": "dipole layers between amorphous silica and largely crystalline hafnia", "design": {"dopant": "Ba", "codopant": "Bi", "share": 50}, "added_cations_1e14_per_cm2": {"Ba": 3.63, "Bi": 3.63}, "method": "Learned potentials made this structure. NEP89 quenched the two films, and PET-MAD relaxed them, and then, with every mass set to 25 u, melted the middle of the stack at 5000 K, held it at 3200 K for 4.5 ps, cooled it to 1400 K in 9 ps and then to 100 K, and relaxed it. r²SCAN at 500 eV (PAW, Γ point, dipole correction) then relaxed it for up to 12 steps, towards 0.12 eV/Å. Atoms tagged 0 stayed where the potentials put them, and those tagged 2 moved as one body. The undoped stacks' and crystalline oxides' values were calculated beforehand in the DFT code, with the same PAW files. A threshold shift is the vacuum step of a blank, which is the same stack with a layer of HfO₂, less this stack's.", "check_against_measurements": "This method missed its check: for six elements, differences between mean shifts were 0.32 V off, where 0.25 was allowed and predicting no change gives 0.44. That supports a large change's direction, and not its size. The other quantities are unchecked. No measured shift was compared for Ba. No measured shift was compared for Bi.", "limits": "There is no silicon channel, gate metal or fixed charge, and the layer was put at the interface by hand. The potentials have no explicit long-range electrostatics. PET-MAD's energies favour large dipoles more than r²SCAN's do, so it probably exaggerates differences between layers. The slab's free faces can set its gap. The melt's height is fixed by an assumed volume for each oxide, which the added thickness mostly repeats.", "note": "This is one small glass. Its step scatters from glass to glass by 0.6 to 1.2 V, depending on the layer, so only the mean of many is a prediction. A state's shares are as the DFT code divides it among the atoms, and another division would give other shares.", "zero_of_the_shifts": "The blank only adds HfO₂ to HfO₂, which should shift nothing, yet its vacuum step lies 0.26 ± 0.05 V from that of the stack with no layer, for an unknown cause. So the zero of these shifts is unsure by about that much, and those from the blank were mostly more negative than the measured ones.", "threshold_shift_of_all_cells_V": {"mean": -1.156, "standard_error": 0.077, "cells": 127, "mean_from_the_stack_with_no_layer": -0.893}, "r2SCAN": {"vacuum_step_hafnia_less_silica_eV": -0.436, "slab_gap_eV": 2.227, "highest_filled_state_shares": {"Si": 0.0, "O": 0.95, "Hf": 0.05, "Ba": 0.0, "Bi": 0.0}, "lowest_empty_state_shares": {"Si": 0.03, "O": 0.4, "Hf": 0.0, "Ba": 0.0, "Bi": 0.57}, "threshold_shift_V": -1.417, "largest_force_left_eV_per_angstrom": 0.105, "dopants": {"Ba": {"effective_coordination_number": 4.84, "oxygen_bond_angstrom": 2.655, "share_of_its_oxygens_on_Si": 0.43, "share_of_its_oxygens_on_Hf": 0.57}, "Bi": {"effective_coordination_number": 2.95, "oxygen_bond_angstrom": 2.121, "share_of_its_oxygens_on_Si": 0.55, "share_of_its_oxygens_on_Hf": 0.27}}, "Si_O_Si_bridges": 43, "oxygens_on_one_Si": 11, "O_O_bonds": 0}, "structure_from_the_learned_potentials": {"cell_angstrom": [10.5, 10.5, 30.0], "elements": "Si Si Si O O O O O Si O O O O O O O O O Si O Si O O O Si O O O O O Si O Si O O Si Si O Si Si Si O O O Si O O O Si O O Si O Si Si O O O O O O O O Si O O O Si Si O Si Si Hf O O Hf Hf O Hf O O O O O O Hf O Hf O Hf Hf O O Hf Hf O O O O Hf O O Hf O O O O Hf Hf Hf O Hf O O O O O Hf O O O O O Hf O Hf Hf O Hf O O O Hf O Hf O O O O O Hf O O O O O Ba O Bi O O Ba Ba O O Ba Bi Bi O O O Bi", "tags": "101000110010010110110100101010110101100011110110011011010001100101011000122122212221121222221212122211121121112211112121112121221111222221211121111111111111111111", "positions_angstrom": [[5.94, 7.572, 11.397], [5.356, 6.507, 6.022], [5.557, 1.284, 9.444], [4.18, 5.397, 5.861], [1.628, 4.806, 5.789], [1.114, 8.47, 7.956], [5.449, 2.532, 10.711], [5.652, 3.065, 13.265], [8.049, 5.33, 6.234], [6.78, 2.412, 8.686], [3.508, 1.681, 12.292], [6.089, 2.103, 6.17], [2.906, 4.525, 8.085], [4.38, 0.337, 10.28], [0.042, 10.028, 6.157], [8.538, 0.167, 12.2], [6.588, 6.104, 11.625], [6.75, 5.894, 5.428], [2.938, 5.581, 9.317], [7.002, 8.72, 11.848], [1.043, 8.726, 6.364], [5.616, 7.906, 9.862], [2.514, 9.02, 5.804], [9.442, 9.755, 8.49], [0.574, 1.777, 9.654], [4.476, 9.098, 7.708], [4.611, 7.653, 12.291], [7.927, 3.803, 6.742], [2.855, 9.67, 12.074], [8.487, 1.21, 6.939], [0.394, 4.607, 10.491], [1.793, 0.996, 10.364], [0.017, 8.71, 9.114], [0.187, 4.519, 12.089], [3.513, 2.834, 6.148], [3.066, 0.482, 11.184], [9.294, 1.633, 12.123], [0.571, 7.324, 5.703], [4.574, 1.642, 6.521], [4.758, 7.742, 8.542], [7.175, 2.856, 13.981], [9.699, 1.758, 10.548], [6.807, 0.297, 10.029], [7.232, 1.65, 15.006], [0.358, 5.767, 6.142], [1.018, 3.324, 9.756], [0.558, 9.11, 10.527], [5.62, 6.753, 7.604], [9.351, 6.058, 8.668], [1.536, 5.729, 10.136], [9.379, 4.944, 9.863], [4.083, 9.208, 6.127], [4.152, 5.105, 10.301], [2.681, 8.198, 15.634], [9.804, 0.37, 7.361], [9.535, 7.425, 9.452], [4.896, 7.964, 5.403], [0.142, 5.61, 7.763], [4.504, 1.344, 8.126], [5.967, 0.592, 12.498], [7.972, 7.634, 15.334], [0.369, 1.413, 8.066], [4.37, 0.25, 5.703], [5.11, 1.946, 12.249], [9.456, 5.36, 5.407], [8.182, 2.728, 12.66], [3.315, 7.041, 8.708], [3.191, 8.286, 12.845], [7.065, 10.326, 11.559], [8.207, 6.273, 7.554], [3.06, 4.377, 6.462], [7.349, 2.369, 7.15], [0.515, 2.628, 16.918], [9.91, 5.223, 24.541], [6.413, 8.03, 24.597], [8.081, 6.007, 20.163], [1.163, 9.181, 24.166], [9.912, 10.473, 24.542], [8.16, 3.931, 24.17], [8.185, 8.06, 19.752], [1.162, 7.711, 22.775], [1.16, 5.187, 22.583], [2.91, 5.224, 24.537], [9.738, 1.175, 20.86], [1.156, 8.701, 15.504], [2.912, 1.348, 23.067], [9.197, 6.243, 18.415], [8.164, 9.18, 24.17], [6.408, 2.781, 24.598], [6.411, 1.344, 23.072], [1.161, 3.931, 24.165], [8.159, 2.46, 22.784], [7.618, 4.108, 19.711], [2.912, 6.598, 23.067], [5.986, 1.152, 19.302], [4.67, 10.437, 22.584], [6.911, 5.638, 17.086], [2.912, 8.034, 24.592], [4.667, 5.188, 22.585], [4.662, 3.931, 24.167], [10.061, 9.179, 20.728], [4.354, 5.839, 18.71], [10.325, 7.797, 19.223], [8.162, 7.71, 22.781], [4.973, 3.09, 19.429], [1.211, 1.165, 18.621], [8.161, 5.184, 22.587], [3.027, 5.32, 17.385], [8.933, 2.672, 19.579], [0.981, 0.109, 20.475], [4.664, 7.712, 22.779], [9.909, 1.345, 23.07], [10.052, 9.013, 17.669], [4.182, 0.769, 18.497], [3.027, 6.332, 20.993], [0.077, 3.664, 19.96], [8.161, 10.435, 22.587], [1.299, 9.884, 17.268], [6.411, 5.221, 24.544], [7.976, 0.839, 18.794], [9.235, 2.939, 17.613], [3.14, 8.999, 16.983], [1.16, 10.437, 22.583], [8.131, 9.986, 20.495], [9.915, 8.033, 24.593], [4.606, 4.929, 20.478], [4.665, 9.181, 24.168], [1.159, 2.46, 22.776], [1.268, 5.156, 20.451], [2.712, 1.111, 20.897], [6.205, 6.289, 20.875], [1.436, 6.211, 18.7], [6.413, 6.595, 23.071], [4.662, 2.462, 22.778], [9.911, 6.596, 23.069], [6.412, 10.471, 24.546], [2.913, 10.474, 24.536], [3.678, 8.614, 14.399], [2.91, 2.784, 24.591], [6.783, 1.5, 21.018], [3.037, 2.215, 19.229], [1.607, 9.103, 19.265], [9.912, 2.783, 24.594], [10.021, 6.365, 20.898], [0.56, 3.74, 15.278], [2.825, 3.856, 20.468], [5.613, 6.42, 14.711], [4.491, 4.426, 16.273], [6.148, 4.595, 10.098], [6.183, 9.776, 19.924], [2.917, 6.607, 15.882], [10.201, 7.848, 12.384], [8.488, 10.141, 15.88], [7.272, 4.234, 14.864], [2.012, 7.26, 12.87], [4.152, 8.416, 19.59], [6.34, 3.673, 16.887], [1.366, 3.32, 13.417], [2.228, 3.462, 17.714], [0.505, 0.856, 16.119], [0.101, 1.679, 13.064], [8.836, 6.012, 16.296]]}, "structure_after_r2SCAN": {"cell_angstrom": [10.5, 10.5, 30.0], "elements": "Si Si Si O O O O O Si O O O O O O O O O Si O Si O O O Si O O O O O Si O Si O O Si Si O Si Si Si O O O Si O O O Si O O Si O Si Si O O O O O O O O Si O O O Si Si O Si Si Hf O O Hf Hf O Hf O O O O O O Hf O Hf O Hf Hf O O Hf Hf O O O O Hf O O Hf O O O O Hf Hf Hf O Hf O O O O O Hf O O O O O Hf O Hf Hf O Hf O O O Hf O Hf O O O O O Hf O O O O O Ba O Bi O O Ba Ba O O Ba Bi Bi O O O Bi", "tags": "101000110010010110110100101010110101100011110110011011010001100101011000122122212221121222221212122211121121112211112121112121221111222221211121111111111111111111", "positions_angstrom": [[5.982, 7.574, 11.371], [5.356, 6.507, 6.022], [5.546, 1.276, 9.439], [4.18, 5.397, 5.861], [1.628, 4.806, 5.789], [1.114, 8.47, 7.956], [5.403, 2.511, 10.68], [5.585, 3.08, 13.19], [8.049, 5.33, 6.234], [6.78, 2.412, 8.686], [3.468, 1.632, 12.265], [6.089, 2.103, 6.17], [2.906, 4.525, 8.085], [4.361, 0.315, 10.247], [0.042, 10.028, 6.157], [8.515, 0.227, 12.178], [6.63, 6.11, 11.58], [6.75, 5.894, 5.428], [2.953, 5.578, 9.321], [7.043, 8.726, 11.815], [1.043, 8.726, 6.364], [5.63, 7.922, 9.846], [2.514, 9.02, 5.804], [9.442, 9.755, 8.49], [0.564, 1.788, 9.65], [4.476, 9.098, 7.708], [4.661, 7.664, 12.268], [7.927, 3.803, 6.742], [2.837, 9.617, 11.998], [8.487, 1.21, 6.939], [0.394, 4.634, 10.494], [1.766, 0.973, 10.337], [0.017, 8.71, 9.114], [0.175, 4.595, 12.088], [3.513, 2.834, 6.148], [3.042, 0.448, 11.142], [9.242, 1.7, 12.07], [0.571, 7.324, 5.703], [4.574, 1.642, 6.521], [4.758, 7.742, 8.542], [7.127, 2.962, 13.871], [9.664, 1.78, 10.495], [6.795, 0.287, 10.008], [7.224, 1.781, 14.918], [0.358, 5.767, 6.142], [1.025, 3.328, 9.801], [0.554, 9.106, 10.524], [5.62, 6.753, 7.604], [9.351, 6.058, 8.668], [1.546, 5.733, 10.122], [9.38, 4.937, 9.85], [4.083, 9.208, 6.127], [4.18, 5.113, 10.287], [2.666, 8.297, 15.555], [9.804, 0.37, 7.361], [9.537, 7.424, 9.438], [4.896, 7.964, 5.403], [0.142, 5.61, 7.763], [4.504, 1.344, 8.126], [5.931, 0.571, 12.467], [8.014, 7.776, 15.258], [0.369, 1.413, 8.066], [4.37, 0.25, 5.703], [5.062, 1.918, 12.216], [9.456, 5.36, 5.407], [8.1, 2.804, 12.52], [3.315, 7.041, 8.708], [3.226, 8.269, 12.798], [7.059, 10.334, 11.542], [8.207, 6.273, 7.554], [3.06, 4.377, 6.462], [7.349, 2.369, 7.15], [0.536, 2.739, 16.853], [9.886, 5.371, 24.465], [6.389, 8.178, 24.52], [8.06, 6.169, 20.086], [1.139, 9.329, 24.089], [9.888, 10.621, 24.466], [8.137, 4.078, 24.094], [8.176, 8.207, 19.681], [1.138, 7.859, 22.698], [1.136, 5.335, 22.507], [2.886, 5.371, 24.46], [9.712, 1.338, 20.77], [1.158, 8.832, 15.384], [2.888, 1.496, 22.99], [9.185, 6.418, 18.317], [8.14, 9.328, 24.093], [6.385, 2.928, 24.521], [6.387, 1.492, 22.996], [1.137, 4.079, 24.088], [8.135, 2.608, 22.707], [7.643, 4.273, 19.592], [2.888, 6.745, 22.99], [5.978, 1.306, 19.204], [4.646, 10.584, 22.508], [6.949, 5.747, 16.97], [2.889, 8.181, 24.516], [4.643, 5.336, 22.509], [4.638, 4.079, 24.091], [10.031, 9.347, 20.644], [4.343, 5.988, 18.637], [10.312, 7.952, 19.152], [8.138, 7.858, 22.704], [4.967, 3.23, 19.388], [1.197, 1.309, 18.534], [8.137, 5.332, 22.51], [3.013, 5.456, 17.33], [8.933, 2.825, 19.462], [0.953, 0.271, 20.398], [4.64, 7.86, 22.702], [9.885, 1.493, 22.993], [10.076, 9.134, 17.562], [4.176, 0.93, 18.392], [3.0, 6.479, 20.915], [0.095, 3.794, 19.821], [8.137, 10.583, 22.511], [1.31, 10.018, 17.186], [6.387, 5.369, 24.467], [7.966, 0.984, 18.685], [9.24, 3.055, 17.495], [3.133, 9.102, 16.896], [1.136, 10.584, 22.506], [8.098, 10.148, 20.432], [9.891, 8.181, 24.516], [4.585, 5.08, 20.41], [4.641, 9.329, 24.091], [1.135, 2.608, 22.699], [1.251, 5.299, 20.385], [2.691, 1.256, 20.816], [6.187, 6.433, 20.798], [1.44, 6.34, 18.624], [6.389, 6.743, 22.994], [4.638, 2.61, 22.701], [9.887, 6.744, 22.992], [6.388, 10.619, 24.469], [2.889, 10.622, 24.459], [3.692, 8.683, 14.333], [2.886, 2.931, 24.514], [6.794, 1.613, 20.926], [3.032, 2.362, 19.159], [1.593, 9.263, 19.194], [9.888, 2.931, 24.518], [10.012, 6.513, 20.816], [0.617, 3.871, 15.216], [2.81, 4.005, 20.395], [5.633, 6.564, 14.707], [4.507, 4.585, 16.204], [6.175, 4.574, 10.118], [6.17, 9.923, 19.804], [2.861, 6.708, 15.81], [10.262, 7.919, 12.489], [8.436, 10.291, 15.905], [7.232, 4.365, 14.696], [2.077, 7.209, 12.846], [4.113, 8.558, 19.554], [6.346, 3.793, 16.749], [1.369, 3.368, 13.37], [2.26, 3.58, 17.616], [0.549, 0.988, 16.018], [0.029, 1.782, 13.026], [8.875, 6.152, 16.217]]}, "run_times": ["melt and quench of 2 cells with the learned potential PET-MAD, 64 runs (162 atoms): 2,281 to 5,493 s each on 4 vCPUs (AMD EPYC, Intel Xeon).", "r²SCAN relaxation, 128 runs (162 atoms): 98 to 1,058 s each on 16 vCPUs (AMD EPYC, Intel Xeon).", "HSE06 single point, 4 runs (162 atoms): 398 to 1,083 s each on 16 vCPUs (AMD EPYC, Intel Xeon)."]}